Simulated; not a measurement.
{"formula": "YHfCu6", "space_group": "Pmm2", "property": "plasma frequency and Fermi velocity", "method": {"name": "r²SCAN", "program": "The DFT code and BoltzTraP2 26.3.1", "known_error": "In our tests on 28 metals, its plasma frequencies missed the measured ones by 13% in the median and were mostly too high, most of all in the magnets Fe and FeSn, at 1.7 and 2.6 times the measured."}, "notes": ["BoltzTraP2 interpolated the bands from 295 irreducible k-points. The sums over the Fermi surface are at 300 K, without spin–orbit coupling. The plasma frequency is Drude's, unscreened. All electrons are taken to have one mean free path λ, which isn't calculated. Correlations that make electrons heavier are left out."], "values": {"plasma_frequency_eV": 3.91, "rms_fermi_velocity_1e5_m_per_s": 4.14, "resistivity_times_mean_free_path_1e-16_ohm_m2": 14.8, "lowest_plasma_frequency_eV": 3.42, "highest_plasma_frequency_eV": 4.39, "resistivity_times_mean_free_path_along_best_axis_1e-16_ohm_m2": 12.0, "resistivity_times_mean_free_path_along_worst_axis_1e-16_ohm_m2": 18.8}, "structure": {"cell": {"a": 4.364, "b": 5.786, "c": 4.751}, "sites": [["Y", "1a", 0, 0, 0], ["Hf", "1d", 0.5, 0.5, 0.2954], ["Cu", "1b", 0, 0.5, 0.9599], ["Cu", "1c", 0.5, 0, 0.4083], ["Cu", "2g", 0, 0.2754, 0.4948], ["Cu", "2h", 0.5, 0.2834, 0.7944]], "relaxed_in": "r²SCAN", "starting_structure": "a calculated one from the Open Quantum Materials Database"}, "ground_state": {"method": "r²SCAN", "program": "dft", "energy_above_hull_meV_per_atom": 64, "magnetic_order": "none"}, "notes_on_the_results": {"notes": ["The plasma frequency is 4.39 eV along b, 3.86 along a and 3.42 along c, with a root mean square of 3.91. On their own k-mesh, these sums have 0.51 states per eV and atom at the Fermi level.", "The resistivity times λ is 12.0 × 10⁻¹⁶ Ω m² along b, 15.1 along a and 18.8 along c, with a harmonic mean of 14.8."]}, "run_times": {"this_property": ["r²SCAN single point with band energies (8 atoms, 360 k-points, bands at 112 k-points): 28 s on 4 vCPUs (AMD EPYC).", "r²SCAN single point with band energies, 2 runs (8 atoms, 360 k-points): 21 s (bands at 295 k-points) and 22 s (bands at 320 k-points) on 16 vCPUs (AMD EPYC).", "BoltzTraP2, band interpolation and Boltzmann transport, 2 runs (8 atoms): 5 s (5 bands, 112 irreducible k-points) and 5 s (6 bands, 295 irreducible k-points) on 4 vCPUs (AMD EPYC).", "Together these used 14 vCPU-minutes."]}}